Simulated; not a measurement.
{"formula": "ErMoB4", "space_group": "Pbam", "property": "surface energy and band edges", "of": {"face": "(2 1 1)", "termination": "Mo2B7, with Er2B at 0.22 Å beneath it as cut"}, "method": {"name": "r²SCAN on a slab", "program": "our DFT code", "known_error": "In our r²SCAN tests on ten faces, ionisation energies were 0.8 eV too low on average and up to 1.7 (MgO and ZnO), and seven faces' affinities 0.4 eV off on average and up to 1.2; the surface energy is untested."}, "notes": ["The band edges given are the crystal's own.", "Broken B–B bonds may be left dangling, and a face that rebonds can have a far lower energy and other band edges.", "The surface stress is rough: in our test on one face of a metal, it went from 0.8 to 1.9 N/m with the mesh and the thickness.", "The cut breaks 25.3 Er–B (2.65 to 2.81 Å), 18.1 Mo–B (2.35 to 2.39 Å), 9.0 Er–Mo (3.06 to 3.10 Å), 7.2 B–B (1.75 to 1.87 Å) and 0.9 Mo–Mo (2.47 Å) bonds per nm², besides 3.6 Er–Er (3.60 Å) contacts, for the two new faces together.", "The band edges leave out the 4f levels of Er, which may really lie in the gap and set the ionisation energy or the affinity.", "The slab is bare and stoichiometric. A learned potential (PET-OMat) chose its cut and starting positions, from which r²SCAN relaxed it, with its middle held. A reconstruction may have been missed.", "The remaining notes are on the crystal's structure and ground state.", "Er is calculated as trivalent, with its 4f electrons held in the core, so their moment and levels are left out. Its PAW file is pslibrary's, regenerated with an added f projector that was set by agreement with VASP.", "In an intermetallic compound, boride, carbide or silicide of a transition metal, the gap in r²SCAN can be too wide as well as too narrow."], "caution": "Some of these results are doubtful; see the notes after them.", "structure": {"cell": {"a": 5.993, "b": 11.574, "c": 3.6}, "sites": [["Er", "4g", 0.1277, 0.1494, 0], ["Mo", "4g", 0.1293, 0.4167, 0], ["B", "4h", 0.0235, 0.694, 0.5], ["B", "4h", 0.1144, 0.5478, 0.5], ["B", "4h", 0.1329, 0.9682, 0.5], ["B", "4h", 0.2127, 0.8137, 0.5]], "relaxed_in": "r²SCAN", "starting_structure": "a calculated one from the Materials Project", "slab": {"atoms": 192, "thickness_A": 18.1, "surface_cell": {"a": 9.37, "b": 12.12, "gamma": 76.8}}}, "values": {"surface_energy_J_per_m2": 2.54, "ionisation_energy_eV": 4.28, "electron_affinity_eV": 3.95, "work_function_eV": 4.11, "gap_at_face_eV": 0.0, "tensile_surface_stress_averaged_over_directions_N_per_m": 2.1, "outer_atoms_move_out_from_slab_middle_A": {"B": {"least": -0.3, "greatest": 0.0}, "Mo": {"least": -0.18, "greatest": -0.02}}}, "ground_state": {"method": "r²SCAN", "program": "our DFT code", "energy_above_hull_meV_per_atom": 0, "magnetic_order_without_4f_moments": "none"}, "notes_on_the_results": {"notes": ["The face has states of its own at the Fermi level. Moments or a larger reconstruction could open a gap and lower the energy.", "A calculation of the band edges in HSE06 failed."]}, "run_times": {"this_property": ["The learned potential PET-OMat, first guess at the structure, which DFT may not use (24 atoms): 10 s on 4 vCPUs (AMD EPYC).", "The learned potential PET-OMat, screening and relaxations of candidate slabs, 3 runs (at most 128 atoms): from 49 s (1 face) to 3.7 min (14 faces) on 16 vCPUs, summing to 5.8 min.", "Our DFT code, r²SCAN relaxation in a fixed cell, 9 runs (cell with vacuum): from 22 s (24 atoms, 77 k-points, 4 steps) to 4.3 min (192 atoms, 12 k-points, 7 steps) on 16 vCPUs (AMD EPYC), summing to 12 min.", "Our DFT code, r²SCAN single point, 10 runs: from 20 s (24 atoms, 880 k-points) to 5.3 min (192 atoms, 30 k-points, cell with vacuum) on 16 vCPUs (AMD EPYC), summing to 15 min.", "Our DFT code, r²SCAN single point, 2 runs (cell with vacuum): 23 s (24 atoms, 24 k-points) and 50 s (48 atoms, 12 k-points) on 4 vCPUs (AMD EPYC).", "Our DFT code, HSE06 single point with band energies (24 atoms, 64 k-points, bands at 6 k-points): 5.6 min on 16 vCPUs (AMD EPYC).", "Our DFT code, r²SCAN single point with band energies, 2 runs (24 atoms, bands at 1 k-point): 12 s (64 k-points) and 13 s (72 k-points) on 4 vCPUs (AMD EPYC).", "Our DFT code, HSE06 single point, unfinished (120 atoms, 6 k-points, cell with vacuum): 5.0 h on 32 vCPUs (AMD EPYC).", "Our DFT code, HSE06 single point, 2 runs (cell with vacuum): 4.4 min (24 atoms, 24 k-points) and 21 min (48 atoms, 12 k-points) on 16 vCPUs (AMD EPYC).", "Together these used 177 vCPU-hours.", "These runs were for 3 cuts of its faces together."]}}